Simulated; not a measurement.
{"material": "amorphous Ga₀.₇La₀.₃O₁.₅ on monolayer WS₂", "family": "amorphous insulators on monolayer channels", "design": {"channel": "WS2", "host": "Ga", "guest": "La", "share": 0.3, "nitrogen": 0}, "what": "one cell of amorphous Ga₀.₇La₀.₃O₁.₅", "formula": "Ga31La13O66", "method": "Quenched from the melt with the learned potential PET-MAD, which also gave the vibrations, and relaxed with its cell in r²SCAN (our DFT code). The gap with vibrations is from one snapshot, so its difference from the gap at rest is noisy. A gap is at Γ. It passes over one filled level for every 20 anions, and up to as many empty ones that are spread over fewer than ten atoms. The optical permittivity is from r²SCAN in VASP.", "check_against_measurements": {"summary": "This method failed its check, against 20 barriers for holes by photoemission on MoS₂ and WS₂ of one or more layers. A change of insulator was 1.31 eV off (root mean square), where 0.5 was allowed and predicting no change gives 1.28. The values were 1.0 eV off, and the worst, one each of TiO₂ and ZnO, 2.5 eV. Three changes of channel on silica were 0.95 eV off, against 0.57. Six conduction edges by internal photoemission were from 0.4 eV too low to 1.4 eV too high. These figures are from before hydrogen was tethered to the anions in the melt. The channel's gap, which the barrier for electrons subtracts, is unchecked, as are the density, the permittivity and the bonds.", "properties": {}}, "caveats": ["By our own rule, a cell is partly crystallised if its cations' strongest Bragg peak is over half a perfect crystal's. Glassy ones have 0.15 to 0.4 of it, and some lie between.", "The hybrid's gaps of these glasses can miss those of real films by about 2 eV either way. Silica's is 9.9 eV against a measured 8.9 (Afanas'ev and Stesmans, 2000)."], "quench_ps": 14.7, "partly_crystallised": false, "density_g_cm3": 5.497, "optical_permittivity_zz": 3.683, "gap_ev": {"r2scan": 3.238, "hse06": 4.27, "dielectric_dependent_pbe0": 5.204, "dielectric_dependent_pbe0_with_vibrations": 5.058}, "cations": {"Ga": {"anions_around": 4.323, "median_bond_angstrom": 1.87}, "La": {"anions_around": 7.0, "median_bond_angstrom": 2.503}}, "largest_force_left_ev_angstrom": 0.039, "structure_from_learned_potential": {"lattice_angstrom": [[11.486, 0.0, 0.0], [0.0, 11.486, 0.0], [0.0, 0.0, 11.486]], "sites_fractional": [["Ga", 0.7844, 0.2116, 0.8682], ["O", 0.4786, 0.8522, 0.3436], ["O", 0.3539, 0.8172, 0.7541], ["La", 0.0124, 0.5268, 0.3637], ["O", 0.718, 0.483, 0.622], ["La", 0.9503, 0.1214, 0.1264], ["O", 0.1747, 0.8411, 0.8792], ["O", 0.6299, 0.3804, 0.315], ["La", 0.5449, 0.7852, 0.1524], ["O", 0.002, 0.9382, 0.0568], ["O", 0.6981, 0.7506, 0.4901], ["O", 0.392, 0.7296, 0.0095], ["O", 0.2392, 0.5281, 0.9898], ["Ga", 0.0713, 0.2517, 0.8826], ["O", 0.9422, 0.1989, 0.7976], ["Ga", 0.339, 0.8409, 0.9125], ["La", 0.4636, 0.2662, 0.3882], ["La", 0.575, 0.093, 0.6861], ["La", 0.3669, 0.0577, 0.1501], ["O", 0.3943, 0.4657, 0.4678], ["Ga", 0.8016, 0.7959, 0.3741], ["O", 0.3851, 0.7184, 0.5261], ["O", 0.155, 0.1256, 0.9254], ["La", 0.9115, 0.3482, 0.6075], ["O", 0.7267, 0.8901, 0.269], ["Ga", 0.301, 0.1101, 0.8652], ["O", 0.5346, 0.3929, 0.0346], ["Ga", 0.0242, 0.8975, 0.9091], ["O", 0.917, 0.769, 0.9056], ["Ga", 0.4973, 0.2705, 0.9197], ["O", 0.7377, 0.2409, 0.7117], ["O", 0.2635, 0.2319, 0.5241], ["La", 0.9672, 0.7072, 0.6723], ["Ga", 0.1783, 0.5124, 0.8412], ["Ga", 0.7259, 0.8709, 0.6049], ["O", 0.5845, 0.998, 0.1024], ["Ga", 0.2644, 0.6632, 0.084], ["Ga", 0.0101, 0.6566, 0.9844], ["O", 0.2504, 0.0354, 0.7103], ["O", 0.0174, 0.9358, 0.7526], ["O", 0.0222, 0.3101, 0.0264], ["O", 0.5649, 0.3941, 0.821], ["Ga", 0.0238, 0.9431, 0.415], ["O", 0.4124, 0.4255, 0.2358], ["O", 0.6148, 0.1559, 0.8943], ["Ga", 0.7896, 0.623, 0.1573], ["Ga", 0.467, 0.7724, 0.6557], ["O", 0.31, 0.6403, 0.2365], ["O", 0.8981, 0.3559, 0.226], ["O", 0.1615, 0.3562, 0.7998], ["Ga", 0.1194, 0.8979, 0.1613], ["Ga", 0.7672, 0.2998, 0.3007], ["O", 0.7202, 0.485, 0.1097], ["Ga", 0.6656, 0.0143, 0.9656], ["O", 0.2808, 0.8753, 0.1699], ["O", 0.4329, 0.0595, 0.5216], ["Ga", 0.2777, 0.0753, 0.5582], ["O", 0.8146, 0.0806, 0.963], ["O", 0.0407, 0.5888, 0.8415], ["O", 0.9077, 0.8546, 0.4901], ["O", 0.2637, 0.5511, 0.7087], ["Ga", 0.8295, 0.1035, 0.4604], ["Ga", 0.566, 0.4595, 0.1863], ["O", 0.072, 0.8368, 0.3047], ["O", 0.7613, 0.1615, 0.2148], ["O", 0.5372, 0.6308, 0.6668], ["La", 0.2741, 0.8042, 0.3658], ["O", 0.1952, 0.6037, 0.439], ["Ga", 0.8905, 0.4019, 0.0698], ["Ga", 0.6693, 0.0355, 0.2355], ["O", 0.7672, 0.7483, 0.7174], ["O", 0.5264, 0.2866, 0.5912], ["O", 0.561, 0.8937, 0.6165], ["O", 0.9298, 0.5603, 0.0831], ["O", 0.0176, 0.3487, 0.4521], ["Ga", 0.9201, 0.0563, 0.7094], ["O", 0.7936, 0.3559, 0.9419], ["Ga", 0.1965, 0.885, 0.7227], ["Ga", 0.7501, 0.7593, 0.9088], ["O", 0.1747, 0.9976, 0.4597], ["Ga", 0.2513, 0.6462, 0.5833], ["O", 0.1558, 0.7773, 0.6114], ["Ga", 0.6835, 0.61, 0.7169], ["O", 0.9581, 0.5504, 0.5632], ["O", 0.7283, 0.7382, 0.0698], ["O", 0.3737, 0.2135, 0.008], ["O", 0.6418, 0.876, 0.8935], ["Ga", 0.5387, 0.9672, 0.4362], ["O", 0.5384, 0.0847, 0.315], ["O", 0.6959, 0.0111, 0.4882], ["Ga", 0.3001, 0.5082, 0.3375], ["O", 0.7048, 0.597, 0.8757], ["O", 0.3124, 0.2119, 0.265], ["O", 0.3778, 0.9903, 0.9415], ["O", 0.9409, 0.0656, 0.3458], ["La", 0.1292, 0.2096, 0.3642], ["O", 0.1168, 0.7278, 0.0798], ["O", 0.4052, 0.2071, 0.7854], ["Ga", 0.6613, 0.4579, 0.9505], ["O", 0.7725, 0.9942, 0.7059], ["O", 0.582, 0.6131, 0.2468], ["Ga", 0.6345, 0.3597, 0.68], ["O", 0.7829, 0.2571, 0.4542], ["O", 0.9497, 0.1204, 0.5686], ["O", 0.135, 0.067, 0.1977], ["La", 0.3399, 0.3629, 0.6575], ["O", 0.8425, 0.656, 0.3033], ["La", 0.5672, 0.5948, 0.4503], ["La", 0.2695, 0.3577, 0.1078], ["O", 0.1744, 0.4183, 0.2805]]}, "structure_after_r2scan": {"lattice_angstrom": [[11.452, -0.16, -0.038], [-0.16, 11.472, -0.069], [-0.038, -0.069, 11.553]], "sites_fractional": [["Ga", 0.7841, 0.2122, 0.8697], ["O", 0.4701, 0.8701, 0.33], ["O", 0.3505, 0.806, 0.7552], ["La", 0.0117, 0.5226, 0.3626], ["O", 0.7193, 0.4861, 0.6287], ["La", 0.9519, 0.1175, 0.1245], ["O", 0.1731, 0.8396, 0.876], ["O", 0.6346, 0.3846, 0.3177], ["La", 0.5489, 0.7841, 0.1524], ["O", 0.9997, 0.9352, 0.0534], ["O", 0.6915, 0.7553, 0.4888], ["O", 0.3916, 0.7314, 0.011], ["O", 0.2376, 0.5283, 0.9891], ["Ga", 0.0732, 0.2468, 0.8828], ["O", 0.9405, 0.2015, 0.7974], ["Ga", 0.3385, 0.8378, 0.9114], ["La", 0.4646, 0.2695, 0.3904], ["La", 0.5722, 0.0942, 0.6854], ["La", 0.3709, 0.0546, 0.1507], ["O", 0.3912, 0.4664, 0.4704], ["Ga", 0.7983, 0.7976, 0.3748], ["O", 0.3846, 0.7206, 0.5243], ["O", 0.1473, 0.1131, 0.9131], ["La", 0.9119, 0.3468, 0.6062], ["O", 0.7245, 0.8942, 0.2721], ["Ga", 0.2995, 0.1067, 0.8656], ["O", 0.5307, 0.3886, 0.0392], ["Ga", 0.0271, 0.9025, 0.9047], ["O", 0.9186, 0.7678, 0.9008], ["Ga", 0.4956, 0.2671, 0.9216], ["O", 0.7367, 0.2445, 0.7151], ["O", 0.2678, 0.2296, 0.5254], ["La", 0.9627, 0.7064, 0.6696], ["Ga", 0.1776, 0.5123, 0.84], ["Ga", 0.7201, 0.8717, 0.609], ["O", 0.5844, 0.9979, 0.102], ["Ga", 0.2622, 0.665, 0.084], ["Ga", 0.0098, 0.6572, 0.9772], ["O", 0.2591, 0.0283, 0.7071], ["O", 0.0165, 0.9366, 0.7492], ["O", 0.0246, 0.3039, 0.0273], ["O", 0.5656, 0.3929, 0.8263], ["Ga", 0.0235, 0.9421, 0.4117], ["O", 0.416, 0.4285, 0.242], ["O", 0.6133, 0.1542, 0.8958], ["Ga", 0.7989, 0.6258, 0.1569], ["Ga", 0.4659, 0.7681, 0.6572], ["O", 0.3071, 0.6393, 0.2347], ["O", 0.8975, 0.3666, 0.2263], ["O", 0.1663, 0.3531, 0.805], ["Ga", 0.1161, 0.8957, 0.1584], ["Ga", 0.7686, 0.3009, 0.2996], ["O", 0.713, 0.4941, 0.1117], ["Ga", 0.664, 0.0129, 0.9642], ["O", 0.2769, 0.8761, 0.1676], ["O", 0.4358, 0.0602, 0.5179], ["Ga", 0.2804, 0.0733, 0.5571], ["O", 0.8143, 0.0816, 0.9624], ["O", 0.0387, 0.5843, 0.8373], ["O", 0.9069, 0.8567, 0.489], ["O", 0.2573, 0.5479, 0.7036], ["Ga", 0.8306, 0.1026, 0.4601], ["Ga", 0.5684, 0.4644, 0.1912], ["O", 0.07, 0.8363, 0.3015], ["O", 0.7661, 0.1655, 0.209], ["O", 0.533, 0.6258, 0.6684], ["La", 0.2728, 0.804, 0.3634], ["O", 0.1948, 0.6032, 0.4356], ["Ga", 0.8986, 0.3995, 0.0689], ["Ga", 0.6725, 0.0388, 0.232], ["O", 0.7648, 0.7497, 0.7165], ["O", 0.527, 0.2921, 0.5922], ["O", 0.5592, 0.8939, 0.6309], ["O", 0.9308, 0.5599, 0.0779], ["O", 0.021, 0.3462, 0.4524], ["Ga", 0.9201, 0.0566, 0.7095], ["O", 0.7926, 0.356, 0.9483], ["Ga", 0.1991, 0.8795, 0.7207], ["Ga", 0.7531, 0.7597, 0.915], ["O", 0.1762, 0.9965, 0.457], ["Ga", 0.2501, 0.645, 0.581], ["O", 0.1534, 0.7734, 0.6081], ["Ga", 0.6789, 0.6113, 0.7236], ["O", 0.956, 0.5492, 0.5582], ["O", 0.7373, 0.7423, 0.0754], ["O", 0.3663, 0.2097, 0.0056], ["O", 0.6406, 0.8687, 0.9022], ["Ga", 0.5405, 0.9774, 0.4268], ["O", 0.5481, 0.0975, 0.3129], ["O", 0.6931, 0.012, 0.4916], ["Ga", 0.3005, 0.5096, 0.339], ["O", 0.7032, 0.5979, 0.8803], ["O", 0.3176, 0.2103, 0.2637], ["O", 0.3776, 0.9889, 0.9396], ["O", 0.9414, 0.065, 0.3464], ["La", 0.1337, 0.2094, 0.3637], ["O", 0.1157, 0.7278, 0.0768], ["O", 0.4043, 0.2061, 0.7859], ["Ga", 0.6605, 0.4576, 0.9562], ["O", 0.77, 0.9967, 0.7088], ["O", 0.5783, 0.6181, 0.2571], ["Ga", 0.6357, 0.3621, 0.6862], ["O", 0.7848, 0.2556, 0.4511], ["O", 0.9478, 0.1235, 0.5708], ["O", 0.1333, 0.0665, 0.1963], ["La", 0.3415, 0.3639, 0.6605], ["O", 0.844, 0.6581, 0.3056], ["La", 0.5742, 0.5847, 0.4558], ["La", 0.2785, 0.3609, 0.1084], ["O", 0.1765, 0.4137, 0.2786]]}, "run_times": ["r²SCAN and HSE06 on the channel in our DFT code, 2 runs (3 to 12 atoms): 22 to 28 s each on 16 vCPUs (AMD EPYC, Intel Xeon).", "melt, quench and vibrations of the glass with PET-MAD, 6 runs (110 atoms): 2,266 to 2,457 s each on 4 vCPUs (AMD EPYC).", "r²SCAN relaxation of the glass in our DFT code, 6 runs (110 atoms): 172 to 294 s each on 16 vCPUs (AMD EPYC, Intel Xeon).", "levels of the glass in our DFT code, once with HSE06 and twice with dielectric-dependent PBE0, 6 runs (110 atoms): 344 to 837 s each on 16 vCPUs (AMD EPYC, Intel Xeon).", "melt and quench of the film with PET-MAD, 16 runs (137 atoms): 1,818 to 2,913 s each on 4 vCPUs (AMD EPYC).", "relaxation of the sheet on the film with PET-MAD and D3, 16 runs (173 atoms): 175 to 677 s each on 4 vCPUs (AMD EPYC, Intel Xeon).", "r²SCAN+rVV10 relaxation of the stack in our DFT code, 16 runs (173 atoms): 71 to 348 s each on 16 vCPUs (AMD EPYC, Intel Xeon)."]}